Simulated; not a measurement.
{"formula": "CuZnGa4", "space_group": "I4/mcm", "property": "optical response and colour of a metal", "method": {"name": "r²SCAN", "program": "dft", "known_error": "In our tests on 21 metals, its reflectance near 633 nm missed the measured one by 4 percentage points in the median, but by 19 to 28 in copper, TiN and AuAl₂, and in an earlier test by 38 in VN."}, "notes": ["The spectrum is that of independent particles, without local fields or spin–orbit coupling. The free electrons' damping isn't calculated, but taken as 0.1 eV. The transitions between bands are smeared by 0.1 eV, and their lifetimes, which would smooth peaks and dips, are left out.", "A reflectance is a flat surface's at normal incidence, and the colour is that of its mirror reflection in daylight. They and ε are means over polarisations. The film is free-standing and has that mean ε, and the sunlight is AM1.5G. The sphere is far smaller than the wavelength, and a value for a range is a mean over photon energy.", "The lowest plasmon is taken as the first energy at which ε₁ rises through zero with an ε₂ under 2, or under 5 if that zero is sharp. The strongest peak of energy loss can lie far higher. Over 8 eV ε₁ often grazes zero, so the plasmon can be many eV wide, and another zero could have counted. Its energy hasn't been tested against measurement."], "values": {"unscreened_plasma_energy_of_free_electrons_eV": 7.02, "least_unscreened_plasma_energy_over_polarisations_eV": 6.35, "polarisation_of_plasmon_and_onset": "along c", "lowest_plasmon_eV": 14.26, "interband_onset_eV": null, "reflectance_percent": {"450 nm": 82, "550 nm": 79, "633 nm": 80, "650 nm": 79}, "permittivity_at_633_nm": {"ε1": -33, "ε2": 41}, "interband_ε2": {"0.5 eV": 88, "0.75 eV": 82, "1 eV": 75, "1.25 eV": 85, "1.5 eV": 64, "2 eV": 38, "3 eV": 13, "5 eV": 3.6}, "plasmonic_quality_−ε1/ε2_at_633_nm": 0.8, "colour_CIELAB": {"L*": 91, "a*": 0, "b*": -2, "C*": 2}, "sunlight_absorbed_by_an_opaque_piece_percent": 21, "daylight_through_a_10_nm_film_percent": 8, "width_of_hyperbolic_range_eV": 0.0, "absorption_of_a_small_sphere_in_water_um2_per_um3": {"400 to 700 nm": 5.1, "700 to 1350 nm": 1.8}, "mean_interband_ε2_from_800_to_2500_nm": 79}, "structure": {"cell": {"a": 6.231, "c": 9.879}, "sites": [["Cu", "4a", 0, 0, 0.25], ["Zn", "4c", 0, 0, 0], ["Ga", "16l", 0.1509, 0.6509, 0.1384]], "relaxed_in": "r²SCAN", "starting_structure": "a calculated one from the Alexandria database"}, "ground_state": {"method": "r²SCAN", "program": "dft", "energy_above_hull_meV_per_atom": 40, "magnetic_order": "none"}, "notes_on_the_results": {"notes": ["The free electrons' plasma energy is 7.02 eV (6.4 across c and 8.2 along c). The plasmon is given for light polarised along c, where the crystal conducts best. With the transitions between bands, the lowest plasmon lies at 14.26 eV, where that polarisation's ε₁ rises through zero and ε₂, with the free electrons' part, is 0.35.", "For light polarised along c, the ε₂ of the transitions between bands is already over 1 at 0.3 eV, the lowest energy that is looked at, so no onset is given. A clear window, in which it stays under 1 just above the plasmon, is looked for only where the plasmon lies under 5 eV.", "At 633 nm, depending on the polarisation, it reflects 77% across c and 85% along c, a contrast of 9 points by the unrounded values.", "The absorption of a small sphere of it in water has no strong, clear peak between 0.5 and 5 eV, but rises to 64 μm² per μm³ by 5 eV. The sphere's plasmon needs ε₁ near −3.5 and a small ε₂."]}, "run_times": {"this_property": ["r²SCAN single point with independent-particle optics (12 atoms, 7×7×7 k-mesh, 144 bands, k·p interpolation between the k-points): 1.7 min on 4 vCPUs (AMD EPYC)."]}}